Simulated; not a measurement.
{"material": "ZrO2 with Ga on 3.12% of the cation sites, Sc on 3.12% of the cation sites and compensating vacancies on 1.56% of the O sites, stress-free", "wanted": "its permittivity, stiffness and piezoelectric constants", "series": ["ZrO2 with 1 X on cation sites, 1 Sc on cation sites and 1 anion vacancy, in a cell of 32 formula units, stress-free: the element X changes", "Fluorite oxides with 1 Ga on cation sites, 1 Sc on cation sites and 1 anion vacancy, in a cell of 32 formula units, stress-free: the host changes", "ZrO2 with n Ga on cation sites, n Sc on cation sites and n anion vacancies, in a cell of 32 formula units, stress-free: the number n changes"], "method": "Plane-wave PAW DFT in our DFT code, at 0 K, in a neutral periodic cell of 32 formula units, Zr30GaScO63, with a smooth cutoff centred at 570 eV (510 in HSE06). Structures were searched with the learned potential PET-MAD, and relaxed on the forces of r²SCAN+rVV10. The cations are in one fixed quasi-random arrangement. Vacancies and guest anions are on the lowest sites that a search of each stress-free phase found. The search for the tetragonal phase leans against forms in which Hf and Zr lose their eighth bond, so such a form can lie lower. The cell's edges are relaxed and its angles held, but for the monoclinic one. Values in r²SCAN, PBEsol, LDA and HSE06 are each relaxed again in that functional, on its own lattice. Gaps are between the last filled and the first empty level on four k-points that include Γ, after a search for lower electronic states. Optical permittivities and Born charges are by perturbation theory, on k-points that our DFT code refines. The ions' harmonic response, the stiffness and the Berry phases are by finite differences on the k-point (¼, ¼, ¼), and in HSE06 on those four points.", "definitions": "Permittivities are relative and at fixed strain, stiffnesses are at fixed field, and piezoelectric constants are the proper ones. All are those of one domain, with no part from moving walls, hopping defects or a change of phase. Axes 1, 2 and 3 are x, y and z, which lie along or near each cell's a, b and c. In the polar phase a is the long axis, and c points along the polarisation as counted from the fluorite structure. The tetragonal phase has a cell like the fluorite's, and its fourfold axis is that of its largest shift, which is usually a. d33f is along c, with the plane across it clamped. A mean is a third of the trace. The effective polar frequency is that at which one vibration with all the Born charges' strength would give the ions' part of the permittivity. The shifts are means along axis 3, for a field or a strain along it, and linearity is tested only there. Coordinations are Hoppe's effective ones.", "known_errors": ["Mean errors of r²SCAN+rVV10 against measurements at room temperature, with marks that were set beforehand: monoclinic and polar fluorites' static permittivity, 17% on 4 values (mark 25%); bulk yttria-stabilised zirconia's static permittivity, 21% on 4 values (mark 20%) and 44% on 1 change with doping, which misses; doped tetragonal and cubic films' static permittivity, 41% on 6 values (mark 25%), which misses; yttria-stabilised zirconia's optical permittivity, 9% on 1 value (mark 10%).", "For HfO2 and its alloys alone, the sizes were off by these amounts: static permittivity −31 to +145% (8 values).", "For ZrO2 and its alloys alone, the sizes were off by these amounts: static permittivity −11 to +27% (6 values); optical permittivity +9% (1 value).", "Laboratories differ by up to about half on these permittivities. Stiffnesses, piezoelectric constants, strained films and uncompensated vacancies weren't checked against measurements.", "Against denser k-meshes, in one or two doped cells, the semilocal permittivities, stiffnesses and e33 moved by 0.2% at most, and the shears' e by under 2%, but the one k-point splits tetragonal HfO2's two equal principal values by up to 6%.", "In 16 polar cells VASP, along our DFT code's patterns of shifts, differed on average by 2.9% in the ions' part of ε33, 3.7% in e33 and 0.6% in C33.", "In 3 doped hafnias, the standard deviation between two or three quasi-random arrangements was 0 to 2% in the monoclinic phase's mean static permittivity, 1 to 5% in the polar one's, 18 to 39% in the tetragonal one's and 7 to 43% in e33.", "In 5 doped zirconias, the standard deviation between two or three quasi-random arrangements was 0 to 1% in the monoclinic phase's mean static permittivity, 1 to 10% in the polar one's, 2 to 7% in the tetragonal one's and 3 to 32% in e33."], "phases": {"polar orthorhombic (Pca2₁)": {"mean_static_permittivity": {"r²SCAN+rVV10": 25.7, "r²SCAN": 26.3, "PBEsol": 26.9, "LDA": 25.6, "HSE06": 25.2}, "static_permittivity_11_22_33": {"r²SCAN+rVV10": [21.5, 26.3, 29.4], "r²SCAN": [21.9, 27.3, 29.9], "PBEsol": [22.8, 28.1, 29.9], "LDA": [21.5, 26.3, 29.0], "HSE06": [21.0, 26.0, 28.4]}, "mean_optical_permittivity": {"r²SCAN+rVV10": 5.0, "r²SCAN": 4.98, "PBEsol": 5.46, "LDA": 5.44, "HSE06": 4.63}, "e33_C_per_m2": {"r²SCAN+rVV10": -1.39, "r²SCAN": -1.22, "PBEsol": -1.3, "LDA": -1.45, "HSE06": -1.13}, "e31_C_per_m2": {"r²SCAN+rVV10": -1.37, "r²SCAN": -1.69, "PBEsol": -1.29, "LDA": -0.66, "HSE06": -1.77}, "e32_C_per_m2": {"r²SCAN+rVV10": -1.76, "r²SCAN": -1.75, "PBEsol": -1.65, "LDA": -1.55, "HSE06": -1.64}, "e15_C_per_m2": {"r²SCAN+rVV10": -0.2, "r²SCAN": -0.25, "PBEsol": -0.21, "LDA": -0.11, "HSE06": -0.27}, "e24_C_per_m2": {"r²SCAN+rVV10": 0.76, "r²SCAN": 0.77, "PBEsol": 0.79, "LDA": 0.84, "HSE06": 0.69}, "d33_pm_per_V": {"r²SCAN+rVV10": -2.0, "r²SCAN": -1.3, "PBEsol": -1.9, "LDA": -2.8, "HSE06": -1.0}, "d31_pm_per_V": {"r²SCAN+rVV10": -2.1, "r²SCAN": -3.7, "PBEsol": -2.0, "LDA": 0.5, "HSE06": -4.2}, "d32_pm_per_V": {"r²SCAN+rVV10": -3.3, "r²SCAN": -3.0, "PBEsol": -3.1, "LDA": -3.3, "HSE06": -2.6}, "d15_pm_per_V": {"r²SCAN+rVV10": -2.8, "r²SCAN": -3.7, "PBEsol": -3.1, "LDA": -1.4, "HSE06": -4.0}, "d24_pm_per_V": {"r²SCAN+rVV10": 10.3, "r²SCAN": 10.5, "PBEsol": 11.4, "LDA": 11.6, "HSE06": 8.9}, "d33f_pm_per_V": {"r²SCAN+rVV10": -3.69, "r²SCAN": -3.24, "PBEsol": -3.59, "LDA": -3.81, "HSE06": -2.89}, "C11_C22_C33_GPa": {"r²SCAN+rVV10": [347, 381, 381], "r²SCAN": [327, 378, 382], "PBEsol": [339, 367, 367], "LDA": [369, 389, 383], "HSE06": [325, 392, 395]}, "C23_C13_C12_GPa": {"r²SCAN+rVV10": [128, 106, 139], "r²SCAN": [126, 99, 128], "PBEsol": [126, 108, 138], "LDA": [135, 124, 158], "HSE06": [130, 96, 126]}, "C44_C55_C66_GPa": {"r²SCAN+rVV10": [75, 73, 110], "r²SCAN": [74, 68, 105], "PBEsol": [71, 70, 106], "LDA": [74, 76, 114], "HSE06": [78, 67, 106]}, "Hill_bulk_and_shear_moduli_GPa": {"r²SCAN+rVV10": [205, 98], "r²SCAN": [198, 95], "PBEsol": [201, 93], "LDA": [219, 98], "HSE06": [200, 97]}, "gap_eV": {"r²SCAN+rVV10": 3.96, "r²SCAN": 3.99, "PBEsol": 3.52, "LDA": 3.53, "HSE06": 5.12}, "lattice_constants_A": {"r²SCAN+rVV10": [5.257, 5.055, 5.084], "r²SCAN": [5.274, 5.066, 5.098], "PBEsol": [5.243, 5.045, 5.072], "LDA": [5.197, 5.01, 5.033], "HSE06": [5.257, 5.051, 5.084]}, "what_explains_them_in_r²SCAN+rVV10": {"volume_per_cation_site_A3": 33.78, "density_g_per_cm3": 5.929, "by_element": {"Ga": {"coordination": 4.3, "bond_A": 1.93, "bader_charge_e": 1.99, "mean_born_charge_e": 3.44, "shift_against_O_pm_per_MV_per_cm": 0.99, "shift_against_O_pm_per_percent_of_strain": -2.25}, "Zr": {"coordination": 6.6, "bond_A": 2.142, "bader_charge_e": 2.69, "mean_born_charge_e": 5.34, "shift_against_O_pm_per_MV_per_cm": 1.03, "shift_against_O_pm_per_percent_of_strain": -1.0}, "Sc": {"coordination": 6.5, "bond_A": 2.143, "bader_charge_e": 2.13, "mean_born_charge_e": 4.02, "shift_against_O_pm_per_MV_per_cm": 1.16, "shift_against_O_pm_per_percent_of_strain": -1.37}, "O": {"coordination": 3.4, "bond_A": 2.135, "bader_charge_e": -1.34, "mean_born_charge_e": -2.66}}, "largest_shear_stress_that_the_held_shape_leaves_GPa": 0.3, "anions'_mean_polar_shift_A": 0.262, "vacancies'_and_guest_anions'_sites": [{"what": "anion vacancy", "bonded_sites": ["Ga", "Zr", "Zr"], "nearest_dopant_A": 2.1}], "effective_polar_frequency_per_cm": 297, "ions'_part_of_the_permittivity_33": {"linear": 24.4, "between fields of ±1 MV/cm": 24.5}, "with_the_ions_clamped": {"e33_C_per_m2": 0.62, "C33_GPa": 425}, "ions'_part_of_e33_C_per_m2": {"linear": -2.0, "between strains of ±0.5%": -2.0}}}, "tetragonal (P4₂/nmc)": {"mean_static_permittivity": {"r²SCAN+rVV10": 42.5, "r²SCAN": 49.9, "PBEsol": 45.5, "LDA": 35.7, "HSE06": 47.3}, "static_permittivity's_principal_values": {"r²SCAN+rVV10": [19.7, 50.7, 57.1], "r²SCAN": [19.4, 59.8, 70.4], "PBEsol": [21.3, 54.0, 61.1], "LDA": [22.9, 40.2, 44.0], "HSE06": [19.6, 56.5, 66.0]}, "mean_optical_permittivity": {"r²SCAN+rVV10": 5.05, "r²SCAN": 5.02, "PBEsol": 5.52, "LDA": 5.53, "HSE06": 4.68}, "Hill_bulk_and_shear_moduli_GPa": {"r²SCAN+rVV10": [190, 71]}, "gap_eV": {"r²SCAN+rVV10": 4.5, "r²SCAN": 4.5, "PBEsol": 3.98, "LDA": 3.96, "HSE06": 5.66}, "lattice_constants_A": {"r²SCAN+rVV10": [5.176, 5.076, 5.076], "r²SCAN": [5.202, 5.087, 5.086], "PBEsol": [5.154, 5.064, 5.064], "LDA": [5.082, 5.028, 5.029], "HSE06": [5.178, 5.07, 5.07]}, "share_of_Hf_and_Zr_with_eight_bonds_of_those_that_vacancies_allow": {"r²SCAN+rVV10": 1.0, "r²SCAN": 1.0, "PBEsol": 1.0, "LDA": 1.0, "HSE06": 1.0}, "what_explains_them_in_r²SCAN+rVV10": {"volume_per_cation_site_A3": 33.34, "density_g_per_cm3": 6.007, "by_element": {"Ga": {"coordination": 4.0, "bond_A": 1.89, "bader_charge_e": 1.99, "mean_born_charge_e": 3.29, "shift_against_O_pm_per_MV_per_cm": 0.76}, "Zr": {"coordination": 6.7, "bond_A": 2.154, "bader_charge_e": 2.69, "mean_born_charge_e": 5.41, "shift_against_O_pm_per_MV_per_cm": 1.98}, "Sc": {"coordination": 6.2, "bond_A": 2.143, "bader_charge_e": 2.12, "mean_born_charge_e": 3.93, "shift_against_O_pm_per_MV_per_cm": 1.91}, "O": {"coordination": 3.3, "bond_A": 2.145, "bader_charge_e": -1.35, "mean_born_charge_e": -2.69}}, "largest_shear_stress_that_the_held_shape_leaves_GPa": 0.2, "anions'_mean_tetragonal_shift_along_a_b_c_A": [0.25, 0.04, 0.04], "vacancies'_and_guest_anions'_sites": [{"what": "anion vacancy", "bonded_sites": ["Sc", "Zr", "Zr", "Zr"], "nearest_dopant_A": 2.1}], "effective_polar_frequency_per_cm": 223, "ions'_part_of_the_permittivity_33": {"linear": 49.3, "between fields of ±1 MV/cm": 49.2}}}, "monoclinic (P2₁/c)": {"mean_static_permittivity": {"r²SCAN+rVV10": 19.7, "r²SCAN": 20.2, "PBEsol": 20.8, "LDA": 19.5, "HSE06": 19.7}, "static_permittivity's_principal_values": {"r²SCAN+rVV10": [16.6, 20.7, 21.8], "r²SCAN": [17.2, 21.2, 22.3], "PBEsol": [17.5, 21.6, 23.1], "LDA": [16.4, 20.4, 21.8], "HSE06": [17.1, 20.3, 21.6]}, "mean_optical_permittivity": {"r²SCAN+rVV10": 4.84, "r²SCAN": 4.81, "PBEsol": 5.25, "LDA": 5.24, "HSE06": 4.47}, "Hill_bulk_and_shear_moduli_GPa": {"r²SCAN+rVV10": [179, 91]}, "gap_eV": {"r²SCAN+rVV10": 4.05, "r²SCAN": 4.06, "PBEsol": 3.55, "LDA": 3.57, "HSE06": 5.18}, "lattice_constants_A": {"r²SCAN+rVV10": [5.282, 5.134, 5.213], "r²SCAN": [5.314, 5.155, 5.211], "PBEsol": [5.286, 5.131, 5.195], "LDA": [5.233, 5.089, 5.164], "HSE06": [5.306, 5.151, 5.186]}, "what_explains_them_in_r²SCAN+rVV10": {"angles_deg": [90.0, 90.0, 99.4], "volume_per_cation_site_A3": 34.87, "density_g_per_cm3": 5.744, "by_element": {"Ga": {"coordination": 5.1, "bond_A": 1.984, "bader_charge_e": 1.99, "mean_born_charge_e": 3.5, "shift_against_O_pm_per_MV_per_cm": 0.93}, "Zr": {"coordination": 6.7, "bond_A": 2.138, "bader_charge_e": 2.68, "mean_born_charge_e": 5.27, "shift_against_O_pm_per_MV_per_cm": 0.57}, "Sc": {"coordination": 6.5, "bond_A": 2.156, "bader_charge_e": 2.13, "mean_born_charge_e": 3.99, "shift_against_O_pm_per_MV_per_cm": 0.62}, "O": {"coordination": 3.4, "bond_A": 2.135, "bader_charge_e": -1.34, "mean_born_charge_e": -2.63}}, "largest_shear_stress_that_the_held_shape_leaves_GPa": 0.5, "vacancies'_and_guest_anions'_sites": [{"what": "anion vacancy", "bonded_sites": ["Ga", "Zr", "Zr"], "nearest_dopant_A": 2.0}], "effective_polar_frequency_per_cm": 345, "ions'_part_of_the_permittivity_33": {"linear": 15.9, "between fields of ±1 MV/cm": 15.9}}}}, "changes": {"from": "ZrO2, stress-free", "the polar phase's mean static permittivity": {"r²SCAN+rVV10": 0.7, "r²SCAN": 0.5, "PBEsol": 0.5, "LDA": 1.1, "HSE06": 0.4, "methods_agree_on_the_sign": "yes"}, "the polar phase's e33, in C/m²": {"r²SCAN+rVV10": 0.27, "r²SCAN": 0.26, "PBEsol": 0.26, "LDA": 0.33, "HSE06": 0.28, "methods_agree_on_the_sign": "yes"}, "the polar phase's d33 with its plane clamped, in pm/V": {"r²SCAN+rVV10": 0.74, "r²SCAN": 0.66, "PBEsol": 0.7, "LDA": 0.95, "HSE06": 0.67, "methods_agree_on_the_sign": "yes"}, "the tetragonal phase's mean static permittivity": {"r²SCAN+rVV10": -6.2, "r²SCAN": -6.9, "PBEsol": -6.0, "LDA": -4.5, "HSE06": -5.0, "methods_agree_on_the_sign": "yes"}, "the monoclinic phase's mean static permittivity": {"r²SCAN+rVV10": -0.1, "r²SCAN": 0.1, "PBEsol": 0.2, "LDA": 0.0, "HSE06": 0.5, "methods_agree_on_the_sign": "too close to tell"}}, "r²SCAN+rVV10_structure_of_the_polar_phase": {"cell_A": [[10.514, 0.0, 0.0], [0.0, 10.11, 0.0], [0.0, 0.0, 10.168]], "fractional_positions": {"Ga": "0.0025 0.9950 0.9915", "Zr": "0.9859 0.9920 0.4996; 0.0130 0.7590 0.7531; 0.0163 0.7627 0.2425; 0.9820 0.4917 0.9977; 0.9852 0.4924 0.4994; 0.0089 0.2568 0.7538; 0.0156 0.2548 0.2503; 0.7663 0.9908 0.7528; 0.7605 0.9855 0.2590; 0.7371 0.7565 0.9916; 0.7340 0.7561 0.5026; 0.7670 0.4916 0.2522; 0.7282 0.2754 0.9863; 0.7361 0.2611 0.5051; 0.4885 0.9913 0.0021; 0.4840 0.9905 0.5028; 0.5155 0.7565 0.7514; 0.5163 0.7545 0.2496; 0.4803 0.4927 0.0018; 0.4850 0.4901 0.5016; 0.5120 0.2586 0.7477; 0.5192 0.2570 0.2523; 0.2645 0.9910 0.7527; 0.2672 0.9906 0.2512; 0.2371 0.7576 0.0004; 0.2326 0.7574 0.5010; 0.2618 0.4921 0.7502; 0.2642 0.4890 0.2527; 0.2317 0.2551 0.0003; 0.2334 0.2581 0.5030", "Sc": "0.7678 0.4967 0.7421", "O": "0.8636 0.8507 0.8664; 0.8849 0.8580 0.6207; 0.8640 0.8514 0.3692; 0.8929 0.9025 0.1138; 0.9332 0.5928 0.8232; 0.8182 0.5907 0.5647; 0.9356 0.5903 0.3155; 0.8189 0.5953 0.0765; 0.8640 0.3622 0.8705; 0.8854 0.3561 0.6225; 0.8665 0.3563 0.3734; 0.8784 0.3453 0.1201; 0.9204 0.0983 0.8541; 0.8211 0.0945 0.5810; 0.9273 0.0919 0.3226; 0.6161 0.8957 0.8751; 0.6340 0.8939 0.6260; 0.6160 0.8924 0.3756; 0.6429 0.8872 0.1254; 0.6795 0.6590 0.8202; 0.5650 0.6604 0.5695; 0.6820 0.6566 0.3224; 0.5653 0.6593 0.0684; 0.6100 0.3917 0.8764; 0.6317 0.3942 0.6252; 0.6166 0.3918 0.3747; 0.6313 0.3967 0.1235; 0.6788 0.1594 0.8215; 0.5674 0.1584 0.5719; 0.6855 0.1567 0.3271; 0.5998 0.1441 0.0811; 0.3669 0.8571 0.8760; 0.3829 0.8556 0.6258; 0.3656 0.8548 0.3750; 0.3921 0.8574 0.1244; 0.4296 0.5901 0.8213; 0.3158 0.5890 0.5691; 0.4327 0.5876 0.3193; 0.3136 0.5881 0.0733; 0.3605 0.3563 0.8750; 0.3816 0.3565 0.6251; 0.3667 0.3533 0.3760; 0.3854 0.3518 0.1251; 0.4314 0.0929 0.8265; 0.3185 0.0915 0.5745; 0.4360 0.0898 0.3221; 0.3258 0.0941 0.0742; 0.1135 0.8979 0.8810; 0.1342 0.8942 0.6267; 0.1139 0.8930 0.3750; 0.1479 0.8846 0.1295; 0.1831 0.6626 0.8199; 0.0668 0.6591 0.5724; 0.1805 0.6584 0.3200; 0.0636 0.6617 0.0665; 0.1120 0.3922 0.8747; 0.1321 0.3922 0.6258; 0.1167 0.3914 0.3751; 0.1318 0.3898 0.1244; 0.1782 0.1577 0.8224; 0.0667 0.1559 0.5768; 0.1813 0.1558 0.3257; 0.0657 0.1475 0.0758"}}, "run_times": ["one phase's search with PET-MAD, and its r²SCAN+rVV10 relaxations in our DFT code, 6 runs (95 atoms): 1,093 to 1,973 s each on 8 vCPUs (AMD EPYC, Intel Xeon).", "r²SCAN+rVV10 relaxations and responses to fields and strains, for 3 phases, in our DFT code (95 atoms): 10,323 s on 16 vCPUs (Intel Xeon).", "the phases relaxed again in r²SCAN, in our DFT code, with steps from PET-MAD (95 atoms): 451 s on 8 vCPUs (AMD EPYC).", "r²SCAN relaxations and responses to fields and strains, for 3 phases, in our DFT code (95 atoms): 3,121 s on 16 vCPUs (Intel Xeon).", "the phases relaxed again in PBEsol, in our DFT code, with steps from PET-MAD (95 atoms): 411 s on 8 vCPUs (Intel Xeon).", "PBEsol relaxations and responses to fields and strains, for 3 phases, in our DFT code (95 atoms): 1,844 s on 16 vCPUs (Intel Xeon).", "the phases relaxed again in LDA, in our DFT code, with steps from PET-MAD (95 atoms): 459 s on 8 vCPUs (Intel Xeon).", "LDA relaxations and responses to fields and strains, for 3 phases, in our DFT code (95 atoms): 1,212 s on 16 vCPUs (Intel Xeon).", "HSE06 relaxations and responses to fields and strains, for 3 phases, in our DFT code (95 atoms): 17,069 s on 16 vCPUs (Intel Xeon)."]}